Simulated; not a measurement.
{"formula": "MgFeRh14", "space_group": "P4/mmm", "property": "altermagnetism and spin splitting", "method": {"name": "r²SCAN", "program": "dft", "known_error": "Its classing of a given order agreed with a second analysis for all 137 antiferromagnets in our tests, so it is as sure as the calculated order and structure."}, "notes": ["In the calculated order, spins are opposed in all of the Fe–Fe pairs at 5.37 Å and in none at 7.59 Å. The real crystal's pattern can be another.", "The remaining notes are on the crystal's structure and ground state.", "r²SCAN puts the magnetic metals Cr, Fe and Co too low in energy beside many of their compounds, so one that has been made can seem unstable, most of all where that element is among its competing phases.", "r²SCAN can give a metal moments that are too large, or that the real one lacks, and can choose the wrong order."], "values": {"is_altermagnet": false, "largest_spin_moment_within_a_sphere_μB": 3.41}, "structure": {"cell": {"a": 5.37, "c": 7.642}, "sites": [["Mg", "1a", 0, 0, 0], ["Fe", "1c", 0.5, 0.5, 0], ["Rh", "1b", 0, 0, 0.5], ["Rh", "1d", 0.5, 0.5, 0.5], ["Rh", "2e", 0, 0.5, 0.5], ["Rh", "2f", 0, 0.5, 0], ["Rh", "8r", 0.2524, 0.2524, 0.2529]], "relaxed_in": "r²SCAN", "starting_structure": "a calculated one from the Alexandria database"}, "ground_state": {"method": "r²SCAN", "program": "dft", "energy_above_hull_meV_per_atom": 30, "magnetic_order": "antiferromagnetic"}, "notes_on_the_results": {"notes": ["It isn't an altermagnet, since a translation takes one spin's atoms to the other's, which makes the two spins' bands the same at every k-point. None of the orders that were searched is one."]}}